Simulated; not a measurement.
{"formula": "AcWO4Br", "space_group": "C2/m", "property": "relaxed structure and formation energy", "method": {"name": "r²SCAN", "program": "our DFT code", "known_error": "On oxides and halides in our tests, it missed measured formation enthalpies by 0.07 eV per atom and volumes by 1% on average."}, "notes": ["The values with spin–orbit coupling rest on a further run, with no atom moved. All the others leave it out. In our tests on six compounds, our DFT code and VASP differed by 0.01 eV per atom on average in the coupling's effect on the formation energy.", "The hull is built from a list of measured and predicted phases of these elements, in the same method. Most of those were relaxed by a learned potential and then loosely by DFT, which in a few left the potential's cell as it was.", "In our tests the cohesive energies of 22 transition metals missed by 0.4 eV per atom on average, and a compound carries its elements' errors in proportion.", "A label such as O1 counts that element's sites, in the structure's order.", "Our list of phases has no other structure of this formula, so none was compared.", "Actinium has no stable isotope, so this crystal is radioactive.", "In a wide-gap oxide of Ti, V, Nb, Ta, Mo or W, the gap in r²SCAN is typically 0 to 15% below the measured edge of absorption, by our tests."], "values": {"formation_energy_eV_per_atom": -2.802, "energy_above_hull_meV_per_atom": 0, "cohesive_energy_eV_per_atom": 6.26, "band_gap_eV": 3.32, "gap_is_direct": false, "least_direct_gap_eV": 3.54, "density_g_per_cm3": 6.08, "volume_Å3_per_atom": 21.63, "magnetic_order": "none", "formation_energy_with_spin_orbit_eV_per_atom": -2.791, "band_gap_with_spin_orbit_eV": 3.25, "least_direct_gap_with_spin_orbit_eV": 3.47, "dimensions_of_bonding": 3, "is_polar": false, "nearest_neighbours_Å": {"W–O": 1.76, "Ac–O": 2.52, "Ac–Br": 3.12}, "neighbours": {"Ac": "6 O at 2.52 to 2.83 Å and 2 Br at 3.12 and 3.14 Å [distorted AcO₆Br₂ triangular dodecahedron]", "W": "4 O (1 at 1.76, 1 at 1.77 and 2 at 1.79 Å) [WO₄ tetrahedron, angles 102 to 112°]", "O1": "1 W at 1.77 Å and 1 Ac at 2.52 Å", "O2": "1 W at 1.76 Å and 1 Ac at 2.53 Å", "O3": "1 W at 1.79 Å and 2 Ac at 2.54 and 2.83 Å", "Br": "2 Ac at 3.12 and 3.14 Å (106° apart)"}, "shortest_distances_of_other_pairs_Å": {"Ac–W": 3.58}, "lowest_mixture_of_other_formulas": [{"formula": "Ac2W2O9", "space_group": "P-1", "share_of_atoms": 0.619, "formation_energy_eV_per_atom": -3.066, "structure_is_by_analogy": true}, {"formula": "AcBr3", "space_group": "P6_3/m", "share_of_atoms": 0.191, "formation_energy_eV_per_atom": -2.4, "structure_is_from": "the Materials Project"}, {"formula": "WO3", "space_group": "Pbcn", "share_of_atoms": 0.191, "formation_energy_eV_per_atom": -2.313, "structure_is_from": "the Materials Project"}], "energy_above_that_mixture_meV_per_atom": -6}, "structure": {"cell": {"a": 11.072, "b": 7.759, "c": 7.32, "beta": 105.61}, "sites": [["Ac", "4i", 0.2324, 0, 0.137], ["W", "4i", 0.3661, 0, 0.7422], ["O", "4i", 0.3003, 0, 0.4941], ["O", "4i", 0.4689, 0, 0.2066], ["O", "8j", 0.187, 0.3205, 0.1458], ["Br", "4i", 0.0213, 0, 0.7529]], "relaxed_in": "r²SCAN", "before_relaxation": {"source": "a calculated one from the Alexandria database", "space_group": "C2/m", "cell": {"a": 11.169, "b": 7.843, "c": 7.406, "beta": 106.04}, "sites": [["Ac", "4i", 0.2313, 0, 0.1346], ["W", "4i", 0.3653, 0, 0.74], ["O", "4i", 0.2999, 0, 0.4885], ["O", "4i", 0.467, 0, 0.2044], ["O", "8j", 0.19, 0.3188, 0.1489], ["Br", "4i", 0.0187, 0, 0.7545]]}}, "notes_on_the_results": {"notes": ["DFT reaches this structure both by itself and after a learned potential has taken the relaxation's first steps. No distortion of lower symmetry was looked for, except any that an order of spins or orbitals brings, so the crystal may be unstable against one.", "Through its 6 O and 2 Br, Ac shares edges with 3 Ac and 1 W, and corners with 4 W. Through its 4 O, W shares an edge with 1 Ac, and corners with 4 Ac.", "The formation energy is relative to fcc Ac, bcc W, O₂ molecules and solid Br₂.", "No moments survive from a start with parallel spins.", "The band gap is indirect, from Γ to the zone-boundary point k = (0, 0, 0.5). The least direct gap lies at a point near k = (0, 0.25, 0). Here k is in the reciprocal axes of the conventional cell."]}, "run_times": {"relaxation_and_ground_state": ["The learned potential PET-MAD, first guess at the structure, which DFT may not use (14 atoms): 17 s on 4 vCPUs (AMD EPYC).", "Our DFT code, r²SCAN single point, 3 runs (14 atoms): from 15 s (24 k-points) to 37 s (30 k-points, spin-polarised) on 4 vCPUs (Intel Xeon), summing to 88 s.", "Our DFT code, r²SCAN single point (14 atoms, 144 k-points): 12 s on 16 vCPUs (Intel Xeon).", "Our DFT code, r²SCAN relaxation, 2 runs (14 atoms): 46 s (24 k-points, 5 steps) and 94 s (30 k-points, 9 steps) on 4 vCPUs (Intel Xeon).", "Our DFT code, r²SCAN single point with band energies (14 atoms, 30 k-points, bands at 76 k-points): 9 s on 16 vCPUs (Intel Xeon).", "Our DFT code, r²SCAN single point with band energies, 2 runs (14 atoms, 30 k-points): 20 s (bands at 11 k-points) and 32 s (bands at 43 k-points) on 4 vCPUs (Intel Xeon).", "Our DFT code, r²SCAN+SOC single point with band energies (14 atoms, 24 k-points, bands at 12 k-points): 47 s on 16 vCPUs (Intel Xeon).", "Together these used 38 vCPU-minutes."]}}